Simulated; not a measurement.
{"formula": "BaAg2GeF8", "space_group": "P2/m", "property": "point defect", "of": {"defect": "F vacancy", "site": ["F", "2m", 0.0435, 0, 0.7584]}, "method": {"name": "r²SCAN supercell at one k-point, searched from several starting structures in PBEsol, corrected for its size, and set against HSE06's band edges", "program": "VASP 6.6.1, with our DFT code for the band edges and the permittivity, and pydefect 0.10.1 for the correction", "known_error": "Seven anion vacancies' levels were 0.6 eV from measured ones on average; formation energies were 0.5 eV off for Schottky and Frenkel pairs, nearly all in halides, and a like calculation of neutral oxygen vacancies was 0.8 eV off."}, "notes": ["Only the nearest neighbours are listed, so longer bonds may be left out.", "The remaining notes are on the crystal's structure and ground state.", "r²SCAN puts Cu's and Ag's filled d levels too high, so such a compound's gap is typically 1 to 2 eV too narrow, and can close."], "caution": "Some of these results are doubtful; see the notes after them.", "structure": {"cell": {"a": 4.515, "b": 7.546, "c": 5.459, "beta": 98.75}, "sites": [["Ag", "2i", 0, 0.2561, 0], ["Ba", "1g", 0.5, 0, 0.5], ["Ge", "1h", 0.5, 0.5, 0.5], ["F", "2m", 0.0435, 0, 0.7584], ["F", "2n", 0.1518, 0.5, 0.2909], ["F", "4o", 0.375, 0.3253, 0.6883]], "relaxed_in": "r²SCAN", "starting_structure": "a calculated one from the Alexandria database"}, "values": {"stable_charges": null, "transition_levels": null, "formation_energy_with_fermi_level_at_valence_band_top_eV": null, "formation_energy_with_fermi_level_in_mid_gap_eV": null}, "ground_state": {"method": "r²SCAN", "program": "our DFT code", "energy_above_hull_meV_per_atom": 87, "magnetic_order": "none"}, "notes_on_the_results": {"notes": ["Charges from +1 to −1 were calculated, in a supercell of 72 atoms whose images lie 10.7 Å apart. There, at one mean-value k-point, away from Γ, VASP relaxed eight defect structures with PBEsol, and then, with r²SCAN, the best at each charge that the defect held. A relaxation stops, often at its first step in the second functional, once it is predicted to gain under 4 meV more in the first or 8 meV in the second, and that gain is counted. One that runs out of steps may have up to 50 meV left. The size correction (after Kumagai and Oba) uses a static permittivity of 6.1 to 11.7 by axis. Of three sites it is on the one that is lowest at a charge of +1, by 0.06 and 0.71 eV in PBEsol. Its other charges were started only there, and on another site its levels may differ.", "The band edges are HSE06's, by our DFT code, 3.8 eV apart. Aligned by the mean electrostatic potential, HSE06's valence-band top lies 1.04 eV below r²SCAN's, and its conduction-band bottom 0.55 eV above r²SCAN's, whose gap is 2.24 eV with the supercell's settings. Unless it is said below, a deep level stays put while those edges move, so its depth changes by that edge's shift.", "The defect's levels aren't settled, since at a charge of −1 the whole cell rearranged. Started from the same rearrangement, the perfect supercell falls by 0.14 eV in PBEsol, so at the search's rough settings the crystal itself isn't stable.", "The study goes on without counting those runs of the defect, so none of the numbers below is settled. That leaves no calculated state at a charge of −1, though one there may be stable. It may lie far lower, so any formation energy below may be far too high, and any charge beyond those that were calculated is a guess. As the Fermi level rises through the gap, the defect's charge goes from +1 to 0. (+1/0) is shallow: no deeper state of its electron was found, and a hydrogen-like model with a calculated band mass of 0.54 free-electron masses binds it by roughly 0.12 eV.", "At a charge of +1, one F atom nearby moves 1.0 Å, to lie between two empty sites, and then has 2 Ag at 2.26 Å and 1 Ba at 2.74 Å.", "Formation energy, not settled: 1.36 eV with the Fermi level in mid-gap (−0.56 eV at the valence-band top and 3.16 eV at the conduction-band bottom), under the conditions of growth that favour the defect most, with a chemical potential, counted from the element at 0 K, of −2.01 eV for F, in equilibrium with solid AgF from our own calculations and solid Ag₅F₄ from our own calculations. Under the conditions that favour it least, it costs 0.28 eV more. Where the energy is below zero, the defect would form until it had moved the Fermi level. These energies put the crystal 87 meV per atom above its competing phases of other formulas, so it is taken as level with them, which narrows the chemical potentials' range or fixes them.", "At a charge of −1 at least one starting structure didn't settle, or rearranged the whole cell, and is left out.", "These further numbers aren't settled. A state at a charge of −1 isn't counted, since the whole cell rearranged. If it is counted, then by r²SCAN's own states, at +1 and −1, (+1/−1) lies 1.51 eV below the conduction-band bottom. A rearranged cell's energy may include the 0.14 eV that the perfect supercell gains too."]}, "run_times": {"this_property": ["Our DFT code, r²SCAN single point (12 atoms, 48 k-points): 4 s on 4 vCPUs (AMD EPYC).", "Our DFT code, HSE06 single point (12 atoms, 48 k-points): 43 s on 16 vCPUs (Intel Xeon).", "Our DFT code, r²SCAN single point with band energies (12 atoms, 126 k-points, bands at 4 k-points): 9 s on 4 vCPUs (AMD EPYC).", "Our DFT code, r²SCAN DFPT Γ-point phonons, permittivity and Born charges with their ground state (12 atoms, 84 k-points, further k-points of its own for the field's response): 44 s on 16 vCPUs (AMD EPYC).", "pydefect, finite-size charge corrections, 9 runs: 2 to 3 s each on 4 vCPUs, summing to 22 s.", "Its runs, timed or not, include those on the perfect crystal, and any on an element, but not those behind its hull of competing phases."]}}